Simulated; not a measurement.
{"formula": "Ti3Ag", "space_group": "P4/nmm", "property": "orbital make-up of the electronic states", "method": {"name": "r²SCAN, with Löwdin's projections of the states", "program": "our DFT code", "known_error": "In our tests on 61 crystals, our DFT code and VASP agreed within 0.05 eV on a centre and 1 point on a share nine times in ten, but another choice of orbitals often changes a share by 10 to 60% of itself, and typically moves a centre by 0.1 eV, or by 0.3 for an early metal's d and 0.7 for a metal's p."}, "notes": ["Our DFT code projects the states on free atoms' orbitals, made orthogonal by Löwdin's method, and our own script averages over energy, so counts and shares are approximate.", "A shell's centre is the mean energy of the middle 80% of its filled states, over all its element's atoms, and its marks are the means around their 10% and 90% points. Its count includes its share of the bonds, so a formally empty shell has one too.", "Energies are from the Fermi level, and states are counted down to −12 eV, or −17 for Ti 3d. A shell may have gaps between its marks, so its centre is a mean and needn't be a level. Weight in a distant band can pull a mark far out, and the centre too.", "Densities of states are of both spins, and are converged to about 5%, except beside narrow peaks and in dips. Those at the Fermi level are averaged over about 0.1 eV, so beside a steep edge they take in its tail.", "The rest of the states lies in shells that aren't named, such as most elements' outer s, or in no orbital, as between the atoms. Most metals' empty p shells aren't projected on, so their neighbours' counts and shares take in part of that weight."], "caution": "The crystal's structure or ground state is in some doubt; see the notes after the results.", "values": {"filled_shells": {"Ti 3d": {"electrons_per_atom": 2.9, "centre_eV": -1.2, "lower_mark_eV": -2.6, "upper_mark_eV": -0.2}, "Ag 4d": {"electrons_per_atom": 9.8, "centre_eV": -5.06, "lower_mark_eV": -6.2, "upper_mark_eV": -3.8}}, "states_at_the_fermi_level_per_eV_per_atom": 1.04, "mean_states_per_eV_per_atom_in_ranges_from_the_fermi_level": {"−1.5 to 0 eV": 1.17, "−0.3 to 0 eV": 1.19, "0 to 0.3 eV": 1.14, "0 to 1.5 eV": 1.29}, "shares_at_the_fermi_level_percent": {"Ti 3d": 78, "Ag 4d": 1, "the rest": 20}, "states_at_the_fermi_level_per_eV_per_atom_of_its_element": {"Ti 3d": 1.09, "Ag 4d": 0.045}}, "structure": {"origin_choice": 2, "cell": {"a": 2.894, "c": 16.466}, "sites": [["Ti", "2c", 0.25, 0.25, 0.063], ["Ti", "2c", 0.25, 0.25, 0.3096], ["Ti", "2c", 0.25, 0.25, 0.8103], ["Ag", "2c", 0.25, 0.25, 0.5633]], "relaxed_in": "r²SCAN", "starting_structure": "a calculated one from the Alexandria database"}, "ground_state": {"method": "r²SCAN", "program": "our DFT code", "energy_above_hull_meV_per_atom": 59, "magnetic_order": "none"}, "notes_on_the_results": {"notes": ["Within 1.5 eV of the Fermi level the density of states, per eV and atom and averaged over about 0.1 eV, is highest (1.83) at +1.05 eV. Within 1.5 eV of the Fermi level it is lowest (0.81) at −0.45 eV.", "The remaining notes are on the crystal's structure and ground state.", "Learned potentials relaxed some other structures of this formula and put them higher, and DFT didn't calculate them, so one may still be lower."]}, "run_times": {"this_property": ["Our DFT code, r²SCAN single point with density of states (8 atoms, 432 k-points, 2,116-point k-mesh for the density of states): 15 s on 16 vCPUs (AMD EPYC)."]}}